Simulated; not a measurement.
{"formula": "La3ZnN", "space_group": "Pnma", "property": "optical response and colour of a metal", "method": {"name": "r²SCAN+rVV10", "program": "dft", "known_error": "In our tests on 21 metals, its reflectance near 633 nm missed the measured one by 4 percentage points in the median, but by 19 to 28 in copper, TiN and AuAl₂, and in an earlier test by 38 in VN."}, "notes": ["The spectrum is that of independent particles, without local fields or spin–orbit coupling. The free electrons' damping isn't calculated, but taken as 0.1 eV. The transitions between bands are smeared by 0.1 eV, and their lifetimes, which would smooth peaks and dips, are left out.", "A reflectance is a flat surface's at normal incidence, and the colour is that of its mirror reflection in daylight. They and ε are means over polarisations. The film is free-standing and has that mean ε, and the sunlight is AM1.5G. The sphere is far smaller than the wavelength, and a value for a range is a mean over photon energy.", "r²SCAN+rVV10 misplaces the f levels of La, so the transitions from or to them are unreliable.", "The lowest plasmon is taken as the first energy at which ε₁ rises through zero with an ε₂ under 2, or under 5 if that zero is sharp. The strongest peak of energy loss can lie far higher. Over 8 eV ε₁ often grazes zero, so the plasmon can be many eV wide, and another zero could have counted. Its energy hasn't been tested against measurement."], "structure": {"cell": {"a": 7.223, "b": 10.032, "c": 7.036}, "sites": [["La", "4c", 0.0098, 0.25, 0.0902], ["La", "8d", 0.2349, 0.0434, 0.7331], ["Zn", "4c", 0.4818, 0.25, 0.9828], ["N", "4a", 0, 0, 0]], "relaxed_in": "r²SCAN+rVV10", "starting_structure": "a calculated one from the Open Quantum Materials Database"}, "values": {"unscreened_plasma_energy_of_free_electrons_eV": 1.61, "least_unscreened_plasma_energy_over_polarisations_eV": 1.48, "polarisation_of_plasmon_and_onset": "along a", "lowest_plasmon_eV": 11.48, "interband_onset_eV": null, "reflectance_percent": {"450 nm": 52, "550 nm": 57, "633 nm": 56, "650 nm": 56}, "permittivity_at_633_nm": {"ε1": -2.4, "ε2": 20}, "interband_ε2": {"0.5 eV": 49, "0.75 eV": 42, "1 eV": 34, "1.25 eV": 28, "1.5 eV": 21, "2 eV": 19, "3 eV": 6.9, "5 eV": 5.5}, "plasmonic_quality_−ε1/ε2_at_633_nm": 0.12, "colour_CIELAB": {"L*": 80, "a*": -3, "b*": 4, "C*": 5}, "sunlight_absorbed_by_an_opaque_piece_percent": 44, "daylight_through_a_10_nm_film_percent": 27, "width_of_hyperbolic_range_eV": 0.0, "absorption_of_a_small_sphere_in_water_um2_per_um3": {"400 to 700 nm": 24, "700 to 1350 nm": 5.7}, "mean_interband_ε2_from_800_to_2500_nm": 34}, "ground_state": {"method": "r²SCAN+rVV10", "program": "dft", "energy_above_hull_meV_per_atom": 0, "magnetic_order": "none"}, "notes_on_the_results": {"notes": ["The free electrons' plasma energy is 1.61 eV (1.8 along a, 1.5 along b and 1.5 along c). The plasmon is given for light polarised along a, where the crystal conducts best. That polarisation's ε₁ first rises through zero at 0.37 eV, but with an ε₂ of 68 that is too damped to count as a plasmon. The lowest zero that is sharp, or has little loss, is the plasmon at 11.48 eV.", "For light polarised along a, the ε₂ of the transitions between bands is already over 1 at 0.3 eV, the lowest energy that is looked at, so no onset is given. A clear window, in which it stays under 1 just above the plasmon, is looked for only where the plasmon lies under 5 eV.", "At 633 nm, depending on the polarisation, it reflects 53% along a, 57% along b and 57% along c, a contrast of 4 points.", "The absorption of a small sphere of it in water has no strong, clear peak between 0.5 and 5 eV, but rises to 66 μm² per μm³ by 5 eV. The sphere's plasmon needs ε₁ near −3.5 and a small ε₂.", "From 3.36 eV to 5.20 eV, ε₁ is negative for one polarisation and positive for another, and that is the widest of several such stretches. But to count as hyperbolic it has to be larger in size than ε₂ in both, and no such range is 0.05 eV wide. Within that stretch it comes nearest at 4.84 eV, where ε is 0.88 + 5.6i along a, −0.87 + 5.6i along b and 0.51 + 5.3i along c."]}, "run_times": {"this_property": ["r²SCAN+rVV10 single point with independent-particle optics (20 atoms, 108 k-points, 385 bands, k·p interpolation between the k-points): 3.7 min on 16 vCPUs (Intel Xeon)."]}}